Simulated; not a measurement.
{"formula": "Al4Cr2O9", "space_group": "P-3c1", "property": "infrared spectrum", "method": {"name": "r²SCAN+U (U = 1 eV on Cr), from the harmonic vibrations at Γ and the Born charges, with those charges from Berry phases, and with the electronic permittivity in HSE06", "program": "dft", "known_error": "In our tests of r²SCAN on 200 measured infrared and Raman lines of 41 crystals, half of the frequencies were within 1.6% and nine in ten within 7%, soft ones worst, but no intensity was compared with a measurement; none of those tests was on a magnet."}, "notes": ["In our tests HSE06's electronic permittivity was 5% below the measured one in MnO, and 7 to 25% below PBEsol+U's in four oxides.", "By symmetry, the optical modes are 7A1g + 15Eg, seen in Raman spectra alone; 7A2u + 14Eu, seen in infrared spectra alone; and 7A1u + 8A2g, seen in neither.", "Only a few kinds of bond are examined in naming a mode's motion, so it may also stretch others.", "The magnetic order has less symmetry than the atoms, and the modes are averaged over its domains, so any splitting that it causes is left out.", "The lines are at their harmonic, transverse frequencies. Stability away from Γ wasn't calculated. Intensities are areas, averaged over directions and for a mole of the formula as it's written. A relative one has the largest as 100, and is null where symmetry forbids the line. Brackets give the direction of the field that is absorbed. Only the main shares of the kinetic energy are given.", "The remaining notes are on the crystal's structure and ground state.", "In our tests on oxides, the gap in r²SCAN with a U missed measured ones by 0.5 eV on average, and was about as often too wide as too narrow.", "r²SCAN+U can choose the wrong magnetic order, or give one to a crystal that really has none."], "structure": {"cell": {"a": 4.843, "c": 13.16}, "sites": [["Al", "4d", "1/3", "2/3", 0.019], ["Al", "4d", "1/3", "2/3", 0.3176], ["Cr", "4c", 0, 0, 0.1505], ["O", "6f", 0.3191, 0, 0.25], ["O", "12g", 0.0279, 0.3724, 0.9179]], "relaxed_in": "r²SCAN+U (U = 1 eV on Cr)", "starting_structure": "a calculated one from the Alexandria database"}, "values": {"infrared_active_lines": 21, "strongest_line_cm-1": 556, "its_intensity_km_per_mol": 4511, "total_intensity_km_per_mol": 12699, "highest_polar_longitudinal_frequency_cm-1": 848, "lines": [{"frequency_cm-1": 137, "symmetry": "Eg", "relative_intensity": null, "raman_active": true, "kinetic_energy": "Cr 37%, O 35%, Al 28%"}, {"frequency_cm-1": 152, "symmetry": "Eu (⊥ c)", "relative_intensity": 0, "raman_active": false, "kinetic_energy": "O 40%, Al 35%, Cr 26%"}, {"frequency_cm-1": 222, "symmetry": "A2g", "relative_intensity": null, "raman_active": false, "kinetic_energy": "Cr 68%, O 28%"}, {"frequency_cm-1": 246, "symmetry": "A1u", "relative_intensity": null, "raman_active": false, "kinetic_energy": "O 46%, Al 43%"}, {"frequency_cm-1": 257, "symmetry": "Eg", "relative_intensity": null, "raman_active": true, "kinetic_energy": "Cr 59%, O 26%"}, {"frequency_cm-1": 279, "symmetry": "Eu (⊥ c)", "relative_intensity": 0, "raman_active": false, "kinetic_energy": "Al 55%, O 39%"}, {"frequency_cm-1": 286, "symmetry": "A2u (∥ c)", "relative_intensity": 0, "raman_active": false, "kinetic_energy": "Cr 52%, Al 40%"}, {"frequency_cm-1": 294, "symmetry": "A1g", "relative_intensity": null, "raman_active": true, "kinetic_energy": "Al 55%, Cr 38%"}, {"frequency_cm-1": 301, "symmetry": "A2g", "relative_intensity": null, "raman_active": false, "kinetic_energy": "Al 80%"}, {"frequency_cm-1": 307, "symmetry": "A1u", "relative_intensity": null, "raman_active": false, "kinetic_energy": "Cr 65%, Al 21%"}, {"frequency_cm-1": 347, "symmetry": "Eu (⊥ c)", "relative_intensity": 0, "raman_active": false, "kinetic_energy": "Cr 47%, Al 34%, O 19%"}, {"frequency_cm-1": 361, "symmetry": "A1g", "relative_intensity": null, "raman_active": true, "kinetic_energy": "Al 49%, Cr 44%"}, {"frequency_cm-1": 366, "symmetry": "Eg", "relative_intensity": null, "raman_active": true, "kinetic_energy": "O 98%"}, {"frequency_cm-1": 380, "symmetry": "A2g", "relative_intensity": null, "raman_active": false, "kinetic_energy": "Al 86%"}, {"frequency_cm-1": 385, "symmetry": "Eg", "relative_intensity": null, "raman_active": true, "kinetic_energy": "O 55%, Al 25%, Cr 20%"}, {"frequency_cm-1": 399, "symmetry": "A2u (∥ c)", "relative_intensity": 36, "raman_active": false, "kinetic_energy": "O 70%, Al 24%"}, {"frequency_cm-1": 400, "symmetry": "Eu (⊥ c)", "relative_intensity": 3, "raman_active": false, "kinetic_energy": "O 60%, Al 40%"}, {"frequency_cm-1": 401, "symmetry": "Eg", "relative_intensity": null, "raman_active": true, "kinetic_energy": "O 42%, Al 40%, Cr 18%"}, {"frequency_cm-1": 412, "symmetry": "Eu (⊥ c)", "relative_intensity": 0, "raman_active": false, "kinetic_energy": "O 70%, Al 18%"}, {"frequency_cm-1": 424, "symmetry": "Eg", "relative_intensity": null, "raman_active": true, "kinetic_energy": "Al 45%, O 42%"}, {"frequency_cm-1": 432, "symmetry": "Eu (⊥ c)", "relative_intensity": 3, "raman_active": false, "kinetic_energy": "Al 50%, Cr 36%"}, {"frequency_cm-1": 440, "symmetry": "A1g", "relative_intensity": null, "raman_active": true, "kinetic_energy": "O 52%, Al 43%"}, {"frequency_cm-1": 440, "symmetry": "Eg", "relative_intensity": null, "raman_active": true, "kinetic_energy": "O 53%, Al 31%, Cr 17%", "motion": "stretches Al–O"}, {"frequency_cm-1": 448, "symmetry": "A1u", "relative_intensity": null, "raman_active": false, "kinetic_energy": "O 67%, Al 33%"}, {"frequency_cm-1": 449, "symmetry": "Eu (⊥ c)", "relative_intensity": 36, "raman_active": false, "kinetic_energy": "O 79%"}, {"frequency_cm-1": 449, "symmetry": "A2u (∥ c)", "relative_intensity": 10, "raman_active": false, "kinetic_energy": "O 57%, Al 41%"}, {"frequency_cm-1": 460, "symmetry": "Eg", "relative_intensity": null, "raman_active": true, "kinetic_energy": "O 55%, Al 33%"}, {"frequency_cm-1": 474, "symmetry": "Eu (⊥ c)", "relative_intensity": 11, "raman_active": false, "kinetic_energy": "Al 61%, O 22%, Cr 17%"}, {"frequency_cm-1": 475, "symmetry": "A1g", "relative_intensity": null, "raman_active": true, "kinetic_energy": "O 56%, Al 42%"}, {"frequency_cm-1": 478, "symmetry": "A2g", "relative_intensity": null, "raman_active": false, "kinetic_energy": "O 92%"}, {"frequency_cm-1": 484, "symmetry": "Eg", "relative_intensity": null, "raman_active": true, "kinetic_energy": "O 57%, Al 41%", "motion": "stretches Al–O"}, {"frequency_cm-1": 512, "symmetry": "A2g", "relative_intensity": null, "raman_active": false, "kinetic_energy": "O 97%"}, {"frequency_cm-1": 524, "symmetry": "Eu (⊥ c)", "relative_intensity": 0, "raman_active": false, "kinetic_energy": "O 83%", "motion": "stretches Al–O"}, {"frequency_cm-1": 531, "symmetry": "Eg", "relative_intensity": null, "raman_active": true, "kinetic_energy": "Al 63%, O 32%"}, {"frequency_cm-1": 538, "symmetry": "Eu (⊥ c)", "relative_intensity": 18, "raman_active": false, "kinetic_energy": "O 80%, Al 19%", "motion": "stretches Al–O"}, {"frequency_cm-1": 541, "symmetry": "Eg", "relative_intensity": null, "raman_active": true, "kinetic_energy": "Al 60%, O 34%"}, {"frequency_cm-1": 549, "symmetry": "A2u (∥ c)", "relative_intensity": 3, "raman_active": false, "kinetic_energy": "O 67%, Al 30%"}, {"frequency_cm-1": 556, "symmetry": "Eu (⊥ c)", "relative_intensity": 100, "raman_active": false, "kinetic_energy": "O 77%, Al 17%", "motion": "stretches Cr–O and Al–O"}, {"frequency_cm-1": 556, "symmetry": "A2u (∥ c)", "relative_intensity": 44, "raman_active": false, "kinetic_energy": "O 87%", "motion": "stretches Al–O and Cr–O"}, {"frequency_cm-1": 557, "symmetry": "Eg", "relative_intensity": null, "raman_active": true, "kinetic_energy": "O 85%", "motion": "stretches Cr–O and Al–O"}, {"frequency_cm-1": 558, "symmetry": "A1u", "relative_intensity": null, "raman_active": false, "kinetic_energy": "Al 66%, O 19%"}, {"frequency_cm-1": 615, "symmetry": "Eu (⊥ c)", "relative_intensity": 16, "raman_active": false, "kinetic_energy": "O 91%", "motion": "stretches Al–O and Cr–O"}, {"frequency_cm-1": 619, "symmetry": "A1g", "relative_intensity": null, "raman_active": true, "kinetic_energy": "O 95%", "motion": "stretches Cr–O"}, {"frequency_cm-1": 625, "symmetry": "A1u", "relative_intensity": null, "raman_active": false, "kinetic_energy": "O 96%", "motion": "stretches Cr–O"}, {"frequency_cm-1": 632, "symmetry": "Eu (⊥ c)", "relative_intensity": 0, "raman_active": false, "kinetic_energy": "O 93%", "motion": "stretches Al–O"}, {"frequency_cm-1": 638, "symmetry": "Eg", "relative_intensity": null, "raman_active": true, "kinetic_energy": "O 94%", "motion": "stretches Al–O"}, {"frequency_cm-1": 648, "symmetry": "A2g", "relative_intensity": null, "raman_active": false, "kinetic_energy": "O 97%", "motion": "stretches Al–O"}, {"frequency_cm-1": 659, "symmetry": "A1g", "relative_intensity": null, "raman_active": true, "kinetic_energy": "O 99%", "motion": "stretches Al–O"}, {"frequency_cm-1": 661, "symmetry": "Eu (⊥ c)", "relative_intensity": 0, "raman_active": false, "kinetic_energy": "O 93%", "motion": "stretches Al–O"}, {"frequency_cm-1": 670, "symmetry": "A2u (∥ c)", "relative_intensity": 0, "raman_active": false, "kinetic_energy": "O 97%", "motion": "stretches Al–O"}, {"frequency_cm-1": 681, "symmetry": "A1u", "relative_intensity": null, "raman_active": false, "kinetic_energy": "O 97%", "motion": "stretches Al–O"}, {"frequency_cm-1": 703, "symmetry": "Eg", "relative_intensity": null, "raman_active": true, "kinetic_energy": "O 97%", "motion": "stretches Al–O and Cr–O"}, {"frequency_cm-1": 708, "symmetry": "Eg", "relative_intensity": null, "raman_active": true, "kinetic_energy": "O 97%", "motion": "stretches Al–O and Cr–O"}, {"frequency_cm-1": 732, "symmetry": "A2g", "relative_intensity": null, "raman_active": false, "kinetic_energy": "O 98%", "motion": "stretches Al–O"}, {"frequency_cm-1": 764, "symmetry": "A1g", "relative_intensity": null, "raman_active": true, "kinetic_energy": "O 85%", "motion": "stretches Al–O and Cr–O"}, {"frequency_cm-1": 774, "symmetry": "A2u (∥ c)", "relative_intensity": 0, "raman_active": false, "kinetic_energy": "O 73%, Al 25%", "motion": "stretches Al–O"}, {"frequency_cm-1": 793, "symmetry": "A2g", "relative_intensity": null, "raman_active": false, "kinetic_energy": "O 70%, Al 20%", "motion": "stretches Al–O and Cr–O"}, {"frequency_cm-1": 816, "symmetry": "A1u", "relative_intensity": null, "raman_active": false, "kinetic_energy": "O 61%, Al 35%", "motion": "stretches Al–O"}]}, "ground_state": {"method": "r²SCAN+U", "program": "dft", "energy_above_hull_meV_per_atom": 16, "magnetic_order": "antiferromagnetic"}, "notes_on_the_results": {"notes": ["The Born charges, as means over directions and each element's atoms, are 3.15 for Al, 2.96 for Cr and −2.06 for O. A line's dipole needn't follow from the mean Born charges, since their principal values run from −2.78 to −1.36 for O."]}, "run_times": {"this_property": ["r²SCAN+U finite-difference Γ-point phonons with their ground state (60 atoms, 24 k-points, spin-polarised): 25 min on 16 vCPUs (Intel Xeon).", "r²SCAN+U single point with Berry-phase polarisation, 46 runs (60 atoms, 30 k-points, spin-polarised): 30 s to 1.9 min each on 16 vCPUs, summing to 54 min.", "HSE06 single point (60 atoms, 6 k-points, spin-polarised): 2.1 min on 16 vCPUs (Intel Xeon).", "HSE06 DFPT permittivity and Born charges with their ground state (60 atoms, 6 k-points, further k-points of its own for the field's response, spin-polarised): 23 min on 32 vCPUs (Intel Xeon).", "Together these used 34 vCPU-hours."]}}